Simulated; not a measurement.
{"formula": "Y5MgCu4", "space_group": "P4/mmm", "property": "surface energy and work function", "of": {"face": "(1 0 1)", "termination": "Cu, with Y at 0.11 Å and Cu at 0.65 Å beneath it as cut"}, "method": {"name": "r²SCAN on a slab", "program": "dft", "known_error": "In our r²SCAN tests, work functions were 0.2 eV too low on average and up to 0.7 (37 faces of 16 crystals), and five elements' mean surface energies within 21% of measurement; compounds' are untested."}, "notes": ["The surface stress is rough: in our test on one face of a metal, it went from 0.8 to 1.9 N/m with the mesh and the thickness.", "The cut breaks 24.6 Y–Cu (2.96 to 3.03 Å), 7.7 Cu–Cu (3.44 to 3.48 Å), 7.7 Y–Y (3.48 Å), 6.2 Y–Mg (3.38 Å) and 1.5 Mg–Mg (3.48 Å) bonds per nm², for the two new faces together.", "The slab is bare and stoichiometric. A learned potential (PET-OMat) chose its cut and starting positions, from which r²SCAN relaxed it, with its middle held. A reconstruction may have been missed, and no other thickness was tried."], "values": {"surface_energy_J_per_m2": 1.4, "work_function_eV": 3.58, "tensile_surface_stress_averaged_over_directions_N_per_m": 0.6, "outer_atoms_move_out_from_slab_middle_A": {"Cu": -0.22}}, "structure": {"cell": {"a": 3.478, "c": 18.374}, "sites": [["Y", "1a", 0, 0, 0], ["Y", "2g", 0, 0, 0.1879], ["Y", "2g", 0, 0, 0.3737], ["Mg", "1d", 0.5, 0.5, 0.5], ["Cu", "2h", 0.5, 0.5, 0.0935], ["Cu", "2h", 0.5, 0.5, 0.2845]], "relaxed_in": "r²SCAN", "starting_structure": "a calculated one from the Alexandria database", "slab": {"atoms": 30, "thickness_A": 10.3, "surface_cell": {"a": 3.48, "b": 18.7, "gamma": 90.0}}}, "ground_state": {"method": "r²SCAN", "program": "dft", "energy_above_hull_meV_per_atom": 22, "magnetic_order": "none"}, "notes_on_the_results": {"notes": ["Another cut of this face gives 1.45 J/m²."]}, "run_times": {"this_property": ["The learned potential PET-OMat, first guess at the structure, which DFT may not use (10 atoms): 9 s on 4 vCPUs (AMD EPYC).", "The learned potential PET-OMat, screening and relaxations of candidate slabs, 3 runs (at most 112 atoms): from 24 s (1 face) to 4.4 min (15 faces) on 16 vCPUs (AMD EPYC), summing to 6.0 min.", "r²SCAN relaxation in a fixed cell, 5 runs (cell with vacuum): from 21 s (10 atoms, 121 k-points, 4 steps) to 7.1 min (60 atoms, 12 k-points, 7 steps) on 16 vCPUs (Intel Xeon), summing to 13 min.", "r²SCAN single point (10 atoms, 256 k-points, cell with vacuum): 47 s on 4 vCPUs (Intel Xeon).", "r²SCAN single point, 8 runs: from 9 s (10 atoms, 1,024 k-points) to 3.9 min (60 atoms, 24 k-points, cell with vacuum) on 16 vCPUs, summing to 10 min.", "Together these used 7.8 vCPU-hours.", "These runs were for 5 cuts of its faces together."]}}